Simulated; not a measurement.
{"formula": "Rb2TeS", "space_group": "Pnma", "property": "Bader charges", "method": {"name": "r²SCAN+rVV10, with Bader's analysis of the density", "program": "our DFT code", "known_error": "In our tests on over 100 crystals, our DFT code's and VASP's mean charges of an element differed by 0.01 e in the median, and by about 0.3 e at most, in perchlorates, where our DFT code's match a calculation with all the electrons."}, "notes": ["A Bader charge is not an oxidation state: in a salt it's usually smaller, and in an alloy it also counts how the atoms share the space.", "Our own script averages the atoms' charges, and gives any maximum of the density on a bond between two like atoms of a non-metal or metalloid to those atoms.", "The values leave out spin–orbit coupling.", "The remaining notes are on the crystal's structure and ground state.", "The gap in r²SCAN+rVV10 is typically 20 to 30% too narrow, by our tests."], "structure": {"cell": {"a": 9.154, "b": 9.547, "c": 6.529}, "sites": [["Rb", "8d", 0.1201, 0.0524, 0.2314], ["Te", "4c", 0.1336, 0.25, 0.7222], ["S", "4c", 0.3595, 0.25, 0.49]], "relaxed_in": "r²SCAN+rVV10", "starting_structure": "a calculated one from the Alexandria database"}, "values": {"mean_charges_e": {"Rb": 0.78, "Te": -0.49, "S": -1.07}, "mean_basin_volumes_Å3": {"Rb": 29.2, "Te": 50.1, "S": 33.7}}, "ground_state": {"method": "r²SCAN+rVV10", "program": "our DFT code", "energy_above_hull_meV_per_atom": 2, "magnetic_order": "none"}, "run_times": {"this_property": ["Our DFT code, r²SCAN+rVV10 single point with Bader charges (16 atoms, 72 k-points): 13 s on 16 vCPUs (AMD EPYC)."]}}